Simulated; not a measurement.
{"formula": "Na3AlSb2", "space_group": "Ibam", "property": "relaxed structure and formation energy", "method": {"name": "r²SCAN+rVV10", "program": "dft"}, "notes": ["The values with spin–orbit coupling rest on a further run, with no atom moved. All the others leave it out.", "The hull is built from a list of measured and predicted phases of these elements, in the same method. Most of those were relaxed by a learned potential and then loosely by DFT, which in a few left the potential's cell as it was.", "A label such as Na1 counts that element's sites, in the structure's order.", "The formation energy is relative to bcc Na, fcc Al and rhombohedral Sb.", "Without spin–orbit coupling, a narrow gap in r²SCAN+rVV10 of a compound of Sb, Te, Hg or Tl can be too wide as well as too narrow.", "With spin–orbit coupling a gap in r²SCAN+rVV10 is usually too narrow, so it needn't be nearer the real one than the gap without."], "structure": {"cell": {"a": 6.63, "b": 14.864, "c": 6.708}, "sites": [["Na", "4a", 0, 0, 0.25], ["Na", "8j", 0.2433, 0.1772, 0], ["Al", "4b", 0.5, 0, 0.25], ["Sb", "8j", 0.2074, 0.3878, 0]], "relaxed_in": "r²SCAN+rVV10", "before_relaxation": {"source": "a calculated one from the Alexandria database", "space_group": "Ibam", "cell": {"a": 6.606, "b": 15.143, "c": 6.876}, "sites": [["Na", "4a", 0, 0, 0.25], ["Na", "8j", 0.2358, 0.1781, 0], ["Al", "4b", 0.5, 0, 0.25], ["Sb", "8j", 0.2039, 0.3879, 0]]}}, "values": {"formation_energy_eV_per_atom": -0.491, "energy_above_hull_meV_per_atom": 0, "cohesive_energy_eV_per_atom": 2.61, "band_gap_eV": 0.99, "gap_is_direct": false, "least_direct_gap_eV": 1.29, "density_g_per_cm3": 3.41, "volume_Å3_per_atom": 27.55, "magnetic_order": "none", "formation_energy_with_spin_orbit_eV_per_atom": -0.491, "band_gap_with_spin_orbit_eV": 0.83, "least_direct_gap_with_spin_orbit_eV": 1.19, "dimensions_of_bonding": 3, "is_polar": false, "nearest_neighbours_Å": {"Al–Sb": 2.74, "Na–Sb": 3.06}, "neighbours": {"Na1": "4 Sb at 3.06 Å, 2 Al at 3.32 Å and 6 Na (2 at 3.35 and 4 at 3.51 Å)", "Na2": "5 Sb at 3.14 to 3.68 Å, 6 Na (2 at 3.51, 2 at 3.96 and 2 at 3.99 Å) and 2 Al at 3.56 Å [1 more Sb at 4.31 Å]", "Al": "4 Sb at 2.74 Å, 6 Na (2 at 3.32 and 4 at 3.56 Å) and 2 Al at 3.35 Å", "Sb": "2 Al at 2.74 Å (76° apart) and 7 Na at 3.06 to 3.68 Å [1 more Na at 4.31 Å]"}, "lowest_mixture_of_other_formulas": [{"formula": "Na7Al2Sb5", "space_group": "P2_1/m", "share_of_atoms": 0.875, "formation_energy_eV_per_atom": -0.508, "structure_is_from": "the Materials Project"}, {"formula": "Na3Sb", "space_group": "P6_3/mmc", "share_of_atoms": 0.083, "formation_energy_eV_per_atom": -0.56, "structure_is_from": "the Materials Project"}, {"formula": "Al", "share_of_atoms": 0.042}], "energy_above_that_mixture_meV_per_atom": 0}, "notes_on_the_results": {"notes": ["DFT reaches this structure both by itself and after a learned potential has taken the relaxation's first steps. No distortion of lower symmetry was looked for, except any that an order of spins or orbitals brings, so the crystal may be unstable against one.", "Another structure of this formula, one built by analogy with a form of Na₃AlAs₂, in space group Ibam too, lies 5 meV per atom above the crystal, which counts as a tie, and its volume is about 4% larger.", "No moments survive from a start with parallel spins.", "The band gap is indirect, from Γ to a point near k = (0, 1, 0.17). The least direct gap lies at the zone-boundary point k = (0, 1, 0). Here k is in the reciprocal axes of the conventional cell."], "on_the_method": {"known_error": "On compounds with a large volume per atom in our tests, it missed measured formation enthalpies by 0.06 eV per atom and volumes by 1.7% on average. Its competing phases and elements may have used any of our builds. Put on one zero, their energies agreed within 0.13 meV per atom in nine of ten, but about one magnetic run in fifty ended in another state."}}, "run_times": {"relaxation_and_ground_state": ["The learned potential PET-MAD, first guess at the structure, which DFT may not use (12 atoms): 10 s on 4 vCPUs (AMD EPYC).", "r²SCAN+rVV10 single point, 4 runs (12 atoms): from 6 s (3×3×3 k-mesh) to 17 s (32 k-points, spin-polarised) on 4 vCPUs (AMD EPYC), summing to 53 s.", "r²SCAN+rVV10 relaxation, 2 runs (12 atoms): 11 s (16 k-points, 4 steps) and 16 s (32 k-points, 6 steps) on 4 vCPUs (AMD EPYC).", "r²SCAN+rVV10 single point with band energies (12 atoms, 32 k-points, bands at 47 k-points): 8 s on 16 vCPUs (AMD EPYC).", "r²SCAN+rVV10 single point with band energies (12 atoms, 32 k-points, bands at 25 k-points): 14 s on 4 vCPUs (AMD EPYC).", "r²SCAN+rVV10+SOC single point with band energies, 2 runs (12 atoms, 3×3×3 k-mesh): 6 s (with a search for the band edges over many further k-points) and 9 s (bands at 12 k-points) on 16 vCPUs (AMD EPYC).", "Together these used 13 vCPU-minutes."]}}